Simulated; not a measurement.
{"formula": "AgPb5Cl12", "space_group": "C2/m", "property": "orbital make-up of the electronic states", "method": {"name": "r²SCAN+rVV10, with Löwdin's projections of the states", "program": "our DFT code", "known_error": "In our tests on 61 crystals, our DFT code and VASP agreed within 0.05 eV on a centre and 1 point on a share nine times in ten, but another choice of orbitals often changes a share by 10 to 60% of itself, and typically moves a centre by 0.1 eV, or by 0.3 for an early metal's d and 0.7 for a metal's p."}, "notes": ["Our DFT code projects the states on free atoms' orbitals, made orthogonal by Löwdin's method, and our own script averages over energy, so counts and shares are approximate.", "A shell's centre is the mean energy of the middle 80% of its filled states, over all its element's atoms, and its marks are the means around their 10% and 90% points. Its count includes its share of the bonds, so a formally empty shell has one too.", "Energies are from the valence-band top, and states are counted down to −12 eV, or −17 for Pb 6s, Pb 6p and Cl 3p. A shell may have gaps between its marks, so its centre is a mean and needn't be a level. Weight in a distant band can pull a mark far out, and the centre too.", "The shares of the highest filled and the lowest empty state are means over any states that are degenerate with them. Those within 0.3 eV can differ, since a flatter band nearby can outweigh that state.", "The rest of the states lies in shells that aren't named, such as most elements' outer s, or in no orbital, as between the atoms. Most metals' empty p shells aren't projected on, so their neighbours' counts and shares take in part of that weight.", "These states are calculated without spin–orbit coupling, which would split Pb 6p.", "The remaining notes are on the crystal's structure and ground state.", "Without a U, the gap in r²SCAN+rVV10 of a compound with moments on an open d shell can be several times too narrow.", "r²SCAN+rVV10 can choose the wrong magnetic order, or give one to a crystal that really has none."], "caution": "The crystal's structure or ground state is in some doubt; see the notes after the results.", "structure": {"cell": {"a": 7.568, "b": 12.819, "c": 11.305, "beta": 105.47}, "sites": [["Ag", "2a", 0, 0, 0], ["Pb", "2d", 0, 0.5, 0.5], ["Pb", "4g", 0, 0.3402, 0], ["Pb", "4h", 0, 0.1661, 0.5], ["Cl", "4i", 0.1182, 0, 0.3677], ["Cl", "4i", 0.2987, 0, 0.8613], ["Cl", "8j", 0.1136, 0.3308, 0.3617], ["Cl", "8j", 0.201, 0.1395, 0.1171]], "relaxed_in": "r²SCAN+rVV10", "starting_structure": "a calculated one from the Alexandria database"}, "values": {"filled_shells": {"Ag 4d": {"electrons_per_atom": 9.5, "centre_eV": -3.05, "lower_mark_eV": -4.3, "upper_mark_eV": -1.1}, "Pb 6s": {"electrons_per_atom": 2.0, "centre_eV": -6.12, "lower_mark_eV": -7.7, "upper_mark_eV": -0.5}, "Pb 6p": {"electrons_per_atom": 1.2, "centre_eV": null, "lower_mark_eV": null, "upper_mark_eV": -1.9}, "Cl 3p": {"electrons_per_atom": 5.5, "centre_eV": -2.02, "lower_mark_eV": -3.8, "upper_mark_eV": -0.6}}, "shares_within_0.3_eV_of_the_valence_band_top_percent": {"Cl 3p": 73, "Ag 4d": 16, "Pb 6s": 8, "Pb 6p": 1, "the rest": 1}, "shares_within_0.3_eV_of_the_conduction_band_bottom_percent": {"Cl 3p": 60, "Ag 4d": 35, "Pb 6p": 2, "Pb 6s": 1, "the rest": 2}, "shares_of_the_highest_filled_state_percent": {"Cl 3p": 71, "Ag 4d": 22, "Pb 6s": 5, "Pb 6p": 1, "the rest": 1}, "shares_of_the_lowest_empty_state_percent": {"Cl 3p": 59, "Ag 4d": 35, "Pb 6p": 3, "Pb 6s": 1, "the rest": 2}}, "ground_state": {"method": "r²SCAN+rVV10", "program": "our DFT code", "energy_above_hull_meV_per_atom": 90, "magnetic_order": "antiferromagnetic", "kind_of_order_is_decided_in_this_method": false}, "notes_on_the_results": {"notes": ["Part of Pb 6p lies far down, among the s bands, which pull its lower mark down to −14.4 eV, and can pull its centre too, which comes out at −4.52 eV, so neither is given as a value.", "The remaining notes are on the crystal's structure and ground state.", "The crystal's relaxation moved far from the starting structure.", "The magnetic order is undecided, since the lowest states are too close to rank with confidence. The spins lie 7.4 Å or more apart and hardly couple, so they would be paramagnetic at all but the lowest temperatures.", "The gap depends on the order: in r²SCAN+rVV10 and on the same k-points, another state, with a net moment of 1.0 μB per formula unit, has a gap that is 0.08 eV narrower.", "The ground state's band edges weren't searched for again with spin–orbit coupling, so its gap with that may be too wide."]}, "run_times": {"this_property": ["Our DFT code, r²SCAN+rVV10 single point with density of states (36 atoms, 36 k-points, 200-point k-mesh for the density of states, spin-polarised): 6.7 min on 16 vCPUs (Intel Xeon)."]}}